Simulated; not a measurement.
{"formula": "Rb6SnBr8", "space_group": "R-3", "property": "effective masses", "method": {"name": "r²SCAN+rVV10 without spin–orbit coupling or phonons, as the bare bands' conductivity masses, averaged over each edge's carriers at 300 K", "program": "The DFT code and BoltzTraP2 26.3.1", "known_error": "We have no test on bands as narrow as its holes', whose masses depend strongly on the functional, and whose real carriers often hop as small polarons, while in our tests the electrons' masses of 12 semiconductors were 8% off HSE06's."}, "notes": ["A carrier's mass is the harmonic mean over directions.", "The distance to the next band is the least at one k-point, among the states within 0.1 eV of the edge.", "A density-of-states mass gives the effective density of states at 300 K, and can lie under the conductivity mass where a band isn't parabolic.", "Spin–orbit coupling on its heavy atoms can change the masses markedly.", "Coordinates of k are in the reciprocal axes of the conventional cell.", "The remaining notes are on the crystal's structure and ground state.", "The gap of a halide in r²SCAN+rVV10 is typically 25 to 35% too narrow, by our tests.", "With spin–orbit coupling a gap in r²SCAN+rVV10 is usually too narrow, so it needn't be nearer the real one than the gap without."], "values": {"electron_mass_mₑ": 2.5, "electron_masses_by_direction_mₑ": {"in the ab plane": 2.4, "along c": 2.8}, "electron_density_of_states_mass_mₑ": 6.0, "effective_density_of_conduction_states_at_300_K_per_cm3": 3.7e+20, "conduction_bottom_at": "zone-boundary point k = (0.5, 0, 0.5)", "distance_to_the_next_conduction_band_eV": 0.06, "hole_mass_mₑ": 13, "hole_masses_by_direction_mₑ": {"in the ab plane": 11, "along c": 20}, "hole_density_of_states_mass_mₑ": 7.0, "effective_density_of_valence_states_at_300_K_per_cm3": 4.6e+20, "valence_top_at": "zone-boundary point k = (0, 0, 1.5)", "distance_to_the_next_valence_band_eV": 0.78}, "structure": {"cell": {"a": 9.936, "c": 19.944}, "sites": [["Rb", "18f", 0.0158, 0.4034, 0.9206], ["Sn", "3a", 0, 0, 0], ["Br", "6c", 0, 0, 0.3422], ["Br", "18f", 0.0084, 0.2518, 0.0853]], "relaxed_in": "r²SCAN+rVV10", "starting_structure": "a calculated one from the Alexandria database"}, "ground_state": {"method": "r²SCAN+rVV10", "program": "dft", "energy_above_hull_meV_per_atom": 27, "magnetic_order": "none"}, "run_times": {"this_property": ["r²SCAN+rVV10 single point with band energies, 5 runs (15 atoms, 3×3×3 k-mesh): from 7 s (bands at 23 k-points) to 59 s (bands at 320 k-points) on 16 vCPUs, summing to 2.8 min.", "BoltzTraP2, band interpolation and Boltzmann transport (15 atoms, 5 bands, 436 irreducible k-points): 4 s on 4 vCPUs (AMD EPYC).", "Together these used 45 vCPU-minutes."]}}